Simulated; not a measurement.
{"formula": "NaBa4B3N6", "space_group": "Im-3m", "property": "elastic stiffness", "method": {"name": "r²SCAN, from the stresses under strains of about 1% with the atoms relaxed, at 0 K", "program": "dft", "known_error": "In our tests of r²SCAN on semiconductors and insulators without moments, the bulk modulus was typically 6% from the measured one (167 crystals), and the shear modulus 4%, mostly too high (57)."}, "notes": ["The constants are the independent ones, in Voigt's notation.", "The first three moduli are a polycrystal's, as Hill's means of Reuss's and Voigt's bounds, and they give the sound speeds and the Debye temperature. The hydrostatic bulk modulus is a single crystal's, in the limit of zero pressure. The minimum conductivity is Cahill's estimate of what vibrations alone would carry in the same solid fully disordered, at high temperature, and isn't the crystal's.", "An elastically stable crystal can still have unstable vibrations.", "The remaining notes are on the crystal's structure and ground state.", "The gap in r²SCAN is typically 20 to 30% too narrow, by our tests."], "values": {"bulk_modulus_GPa": 67.8, "shear_modulus_GPa": 31.9, "young_modulus_GPa": 82.6, "poisson_ratio": 0.3, "elastically_stable": true, "elastic_constants_GPa": {"C11": 116, "C12": 43.6, "C44": 29.2}, "density_g_per_cm3": 4.62, "hydrostatic_bulk_modulus_GPa": 67.8, "bulk_modulus_bounds_GPa": [67.8, 67.8], "shear_modulus_bounds_GPa": [31.7, 32.0], "universal_anisotropy_index": 0.05, "bulk_over_shear_modulus": 2.13, "young_moduli_along_x_y_z_GPa": [92.3, 92.3, 92.3], "linear_compressibilities_along_x_y_z_per_TPa": [4.92, 4.92, 4.92], "longitudinal_sound_speed_km_per_s": 4.89, "transverse_sound_speed_km_per_s": 2.63, "mean_sound_speed_km_per_s": 2.93, "debye_temperature_K": 335, "minimum_lattice_thermal_conductivity_W_per_m_K": 0.83}, "measured": ["Measured: density 4.61 g/cm³ (cubic, calculated from X-ray cell)."], "structure": {"cell": {"a": 7.913}, "sites": [["Na", "2a", 0, 0, 0], ["Ba", "8c", 0.25, 0.25, 0.25], ["B", "6b", 0, 0.5, 0.5], ["N", "12e", 0.3297, 0, 0]], "relaxed_in": "r²SCAN", "starting_structure": "a measured one from the Crystallography Open Database"}, "ground_state": {"method": "r²SCAN", "program": "dft", "energy_above_hull_meV_per_atom": 0, "magnetic_order": "none"}, "run_times": {"this_property": ["r²SCAN relaxation in a fixed cell for the elastic constants, 2 runs (14 atoms, 5×5×5 k-mesh, 4 steps): 11 to 15 s each on 16 vCPUs (AMD EPYC)."]}}